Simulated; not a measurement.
{"formula": "Ca2FePt2", "space_group": "Immm", "property": "magnetic ground state among collinear orders", "method": {"name": "r²SCAN", "program": "dft", "known_error": "On metals of V to Ni other than oxides and halides in our tests, it told rightly whether a magnet has a net moment or is an antiferromagnet in 82 of 96, made strong magnets' net moments 14% too large on average, and gave moments to 13 of 22 that have no magnetic order. Its competing phases and elements may have used any of our builds. Put on one zero, their energies agreed within 0.13 meV per atom in nine of ten, but about one magnetic run in fifty ended in another state."}, "notes": ["The moments are spins alone, and a site's is that within a sphere whose radius is about 0.4 of its atom's shortest bond.", "The values with spin–orbit coupling rest on a further run, with no atom moved and the spins started along c. All the others leave it out.", "r²SCAN puts the magnetic metals Cr, Fe and Co too low in energy beside many of their compounds, so one that has been made can seem unstable, most of all where that element is among its competing phases.", "Plain r²SCAN's moments in the antiferromagnetic metals that we tested were about right where the measured ones are large, but 1 to 2 μB too high where those are about 2 μB or less. Plain r²SCAN also gives moments, small or large, to many metals that have no magnetic order."], "caution": "Some of these results are doubtful; see the notes after them.", "values": {"magnetic_order": "antiferromagnetic", "kind_of_order_is_decided_in_this_method": true, "net_moment_μB_per_formula_unit": 0.0, "site_moments_μB": {"Fe": [3.14, -3.14], "Pt": [0.19, -0.19]}, "with_spin_orbit": {"sizes_of_spin_moments_μB": {"Fe": 3.13, "Pt": 0.18}}, "without_it_on_the_same_k_points": {"sizes_of_spin_moments_μB": {"Fe": 3.15, "Pt": 0.19}}, "list_of_orders": [{"order": "the ground state's order (spins opposed in none of the Fe–Fe pairs at 4.18 Å, none at 5.62 Å and all at 5.65 Å)", "energy_meV_per_magnetic_atom": -21}, {"order": "parallel spins", "energy_meV_per_magnetic_atom": 0}, {"order": "spins opposed in all of the Fe–Fe pairs at 4.18 Å, all at 5.62 Å and half at 5.65 Å", "energy_meV_per_magnetic_atom": 2.8}, {"order": "spins opposed in all of the Fe–Fe pairs at 4.18 Å, none at 5.62 Å and half at 5.65 Å", "energy_meV_per_magnetic_atom": 9.6}]}, "structure": {"cell": {"a": 4.182, "b": 5.616, "c": 8.867}, "sites": [["Ca", "4i", 0, 0, 0.2982], ["Fe", "2b", 0, 0.5, 0.5], ["Pt", "4g", 0, 0.2613, 0]], "relaxed_in": "r²SCAN", "starting_structure": "a calculated one from the Alexandria database"}, "ground_state": {"method": "r²SCAN", "program": "dft", "energy_above_hull_meV_per_atom": 49}, "notes_on_the_results": {"notes": ["By their coarse meshes of k-points, the list's energies can be several meV off.", "Spins are parallel out to 5.62 Å, and opposed in all of the Fe–Fe pairs at 5.65 Å and in none at 7.00 Å. The spins form alternating (001) layers, 4.4 Å apart.", "This is the lowest state found from six collinear starts. The list's distances and energies, per Fe, are from rougher runs with fewer k-points, on the structure relaxed from parallel spins. With the two compared states relaxed and with the full k-points, this state lies 17.1 meV per Fe below parallel spins. The list leaves out further states, from +26 up."]}}